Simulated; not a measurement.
{"series": "Ti(CH3)2* → Ti(CH3)* + CH3*, on the clean faces of conductors", "what_changes": "the face", "about": "These values are gathered from the members' own records, and the series may have further members that aren't given here. A pair of members is compared in the methods that have both. The methods disagree on it if two put it in opposite orders, each by more than any stated margin, and it's otherwise too close to tell if one is within that margin. Signs are counted likewise. A percentage is null where the mean size is within the margin. Agreement between methods doesn't show that they're right.", "quantities": [{"quantity": "the reaction's energy, in eV", "methods_and_checks": ["Plane-wave PAW DFT. rev-vdW-DF2 made the structures and vibrations, from starts that learned potentials proposed, and r²SCAN+rVV10, optB88-vdW and RPBE are single points on those structures. optB88-vdW is close kin to rev-vdW-DF2, so their agreement shows little, and RPBE has no dispersion, so it binds large fragments too weakly. A star marks what is adsorbed. Each fragment is alone in its cell on a clean face, where a film that grows is crowded and rough. Energies are electronic, with no zero-point energy unless they say so. Against 9 binding energies of H, O and small molecules on Ru, Rh and Ir, derived from measurements, the mean absolute error was 0.33 eV (29% of the mean size) in rev-vdW-DF2, 0.49 (43%) in r²SCAN+rVV10, 0.33 (29%) in optB88-vdW and 0.29 (25%) in RPBE. In rev-vdW-DF2, all of them were too strong. RPBE's error is mostly that of NH₃ and two alkanes, which it binds too weakly or not at all. In rev-vdW-DF2, 7 differences between them of over 0.2 eV (0.61 on average) were 25% off, and 100% had the right sign. So rev-vdW-DF2 missed our pass mark (0.2 eV and 25%, with differences under 50% off and 85% right in sign). Trends between faces are barely tested. No measured case had a halogen, a precursor or a large ligand, or was on Mo or a compound. In all 26 whole reactions that were checked against tabulated enthalpies (of metal halides, carbonyls and RuO₄), all four methods put the way from the gaseous precursor to the film too far uphill, by a mean 1.6 to 1.9 eV a molecule (47% to 57% of the mean size). Their spread doesn't show this error, and how it's shared among the steps is unknown."], "members": [{"member": "Al₃Ti(110)", "rev-vdW-DF2": 0.67, "r²SCAN+rVV10": 0.63, "optB88-vdW": 0.63, "RPBE": 0.51}, {"member": "C49-TiSi₂(021)", "note": "Ti(CH3)2* is 0.12 eV higher in rev-vdW-DF2 in the lowest pose found with no bond past the usual limit.", "rev-vdW-DF2": -0.64, "r²SCAN+rVV10": -0.69, "optB88-vdW": -0.63, "RPBE": -0.6}, {"member": "C54-TiSi₂(111)", "rev-vdW-DF2": -0.38, "r²SCAN+rVV10": -0.41, "optB88-vdW": -0.3, "RPBE": -0.42}, {"member": "C54-TiSi₂(131)", "rev-vdW-DF2": 0.91, "r²SCAN+rVV10": 0.88, "optB88-vdW": 0.9, "RPBE": 0.9}, {"member": "TiN(100)", "rev-vdW-DF2": 1.41, "r²SCAN+rVV10": 1.36, "optB88-vdW": 1.35, "RPBE": 1.23}, {"member": "TiSi(210)", "rev-vdW-DF2": 0.78, "r²SCAN+rVV10": 0.77, "optB88-vdW": 0.84, "RPBE": 0.91}, {"member": "Ti₅Si₃(0001)", "note": "Ti(CH3)2* has no spin in r²SCAN+rVV10, which would make the slab a stronger magnet. Its energy includes rev-vdW-DF2's change with spin less the clean slab's, of -0.03 eV. Ti(CH3)2* had the program's warning on its electronic state: unconfirmed state. Ti(CH3)* has no spin in r²SCAN+rVV10, which would make the slab a stronger magnet. Its energy includes rev-vdW-DF2's change with spin less the clean slab's, of -0.05 eV. Ti(CH3)* had the program's warning on its electronic state: changed order, unconfirmed state. CH3* has no spin in r²SCAN+rVV10, which would make the slab a stronger magnet. Its energy includes rev-vdW-DF2's change with spin less the clean slab's, of -0.03 eV. CH3* had the program's warning on its electronic state: unconfirmed state.", "rev-vdW-DF2": -0.58, "r²SCAN+rVV10": -0.57, "optB88-vdW": -0.53, "RPBE": -0.42}], "agreement": {"margin": 0.05, "all methods but RPBE": {"on_each_member's_sign": {"agree": 7, "disagree": 0}, "on_each_pair's_order": {"agree": 21, "disagree": 0}}, "all methods": {"on_each_member's_sign": {"agree": 7, "disagree": 0}, "on_each_pair's_order": {"agree": 19, "disagree": 0, "too_close_to_tell": 2}}, "r²SCAN+rVV10 against rev-vdW-DF2": {"on_each_member's_sign": {"agree": 7, "disagree": 0}, "on_each_pair's_order": {"agree": 21, "disagree": 0}, "mean_difference": -0.0286, "mean_absolute_difference_as_percent_of_the_mean_size": 4.1, "mean_absolute_difference_in_changes_between_members_as_percent_of_their_mean_size": 2.6}, "optB88-vdW against rev-vdW-DF2": {"on_each_member's_sign": {"agree": 7, "disagree": 0}, "on_each_pair's_order": {"agree": 21, "disagree": 0}, "mean_difference": 0.0129, "mean_absolute_difference_as_percent_of_the_mean_size": 5.8, "mean_absolute_difference_in_changes_between_members_as_percent_of_their_mean_size": 6.6}, "RPBE against rev-vdW-DF2": {"on_each_member's_sign": {"agree": 7, "disagree": 0}, "on_each_pair's_order": {"agree": 19, "disagree": 0, "too_close_to_tell": 2}, "mean_difference": -0.00857, "mean_absolute_difference_as_percent_of_the_mean_size": 13.4, "mean_absolute_difference_in_changes_between_members_as_percent_of_their_mean_size": 16.3}}}, {"quantity": "the barrier, as the rise from the reactants to the highest of them, the top and the products, in eV", "methods_and_checks": ["Plane-wave PAW DFT. rev-vdW-DF2 made the structures and vibrations, from starts that learned potentials proposed, and r²SCAN+rVV10, optB88-vdW and RPBE are single points on those structures. optB88-vdW is close kin to rev-vdW-DF2, so their agreement shows little, and RPBE has no dispersion, so it binds large fragments too weakly. A star marks what is adsorbed. Each fragment is alone in its cell on a clean face, where a film that grows is crowded and rough. Energies are electronic, with no zero-point energy unless they say so. Against 15 barriers of small molecules on Ru, Rh, Ir and NiAl, derived from measurements (three are those of functionals that match molecular beams, one of them RPBE), the mean absolute error was 0.41 eV (46% of the mean size) in rev-vdW-DF2, 0.50 (55%) in r²SCAN+rVV10, 0.35 (39%) in optB88-vdW and 0.16 (18%) in RPBE. On average rev-vdW-DF2 put the 7 from the gas 0.56 eV (77%) too low, the 5 splittings on the surface 0.29 eV (31%) too low and the 3 recombinations 0.28 eV (22%) too high. In rev-vdW-DF2, 29 differences between them of over 0.2 eV (0.87 on average) were 58% off, and 86% had the right sign. So rev-vdW-DF2 missed our pass mark (0.2 eV and 25%, with differences under 50% off and 85% right in sign). RPBE met it. Trends between faces are barely tested. No measured case had a halogen, a precursor or a large ligand, or was on Mo or a silicide. In all 26 whole reactions that were checked against tabulated enthalpies (of metal halides, carbonyls and RuO₄), all four methods put the way from the gaseous precursor to the film too far uphill, by a mean 1.6 to 1.9 eV a molecule (47% to 57% of the mean size). Their spread doesn't show this error, and how it's shared among the steps is unknown."], "members": [{"member": "Al₃Ti(110)", "rev-vdW-DF2": 1.04, "r²SCAN+rVV10": 0.95, "optB88-vdW": 1.04, "RPBE": 0.95}, {"member": "C49-TiSi₂(021)", "note": "The Ti–C distance is already 2.71 Å in the minimum before this saddle, as such a bond is stretched in the reactant too. Ti(CH3)2* is 0.12 eV higher in rev-vdW-DF2 in the lowest pose found with no bond past the usual limit.", "rev-vdW-DF2": 0.01, "r²SCAN+rVV10": 0.01, "optB88-vdW": 0.01, "RPBE": 0.0}, {"member": "C54-TiSi₂(111)", "note": "The saddle's mode hardly changes the reacting Ti–C distance, so it's mainly another motion, such as a turn, a slide or an approach to the slab.", "rev-vdW-DF2": 0.52, "r²SCAN+rVV10": 0.55, "optB88-vdW": 0.56, "RPBE": 0.48}, {"member": "C54-TiSi₂(131)", "note": "In DFT a rough band between a minimum of the reactants and one of the products showed no saddle above both, so the top is the highest minimum on it. The top moves an atom of the slab by 1.37 Å, so it doesn't simply lie on the face as that was cut.", "rev-vdW-DF2": 1.2, "r²SCAN+rVV10": 1.07, "optB88-vdW": 1.09, "RPBE": 1.27}, {"member": "TiN(100)", "rev-vdW-DF2": 1.59, "r²SCAN+rVV10": 1.66, "optB88-vdW": 1.53, "RPBE": 1.23}, {"member": "TiSi(210)", "rev-vdW-DF2": 1.06, "r²SCAN+rVV10": 1.18, "optB88-vdW": 1.09, "RPBE": 1.14}, {"member": "Ti₅Si₃(0001)", "note": "Ti(CH3)2* has no spin in r²SCAN+rVV10, which would make the slab a stronger magnet. Its energy includes rev-vdW-DF2's change with spin less the clean slab's, of -0.03 eV. Ti(CH3)2* had the program's warning on its electronic state: unconfirmed state. Ti(CH3)* has no spin in r²SCAN+rVV10, which would make the slab a stronger magnet. Its energy includes rev-vdW-DF2's change with spin less the clean slab's, of -0.05 eV. Ti(CH3)* had the program's warning on its electronic state: changed order, unconfirmed state. CH3* has no spin in r²SCAN+rVV10, which would make the slab a stronger magnet. Its energy includes rev-vdW-DF2's change with spin less the clean slab's, of -0.03 eV. CH3* had the program's warning on its electronic state: unconfirmed state. The top has no spin in r²SCAN+rVV10, which would make the slab a stronger magnet. Its energy includes rev-vdW-DF2's change with spin less the clean slab's, of -0.03 eV. The top had the program's warning on its electronic state: unconfirmed state.", "rev-vdW-DF2": 0.62, "r²SCAN+rVV10": 0.7, "optB88-vdW": 0.62, "RPBE": 0.69}], "agreement": {"margin": 0.05, "all methods but RPBE": {"on_each_member's_sign": {"agree": 6, "disagree": 0, "too_close_to_tell": 1}, "on_each_pair's_order": {"agree": 18, "disagree": 1, "too_close_to_tell": 2}}, "all methods": {"on_each_member's_sign": {"agree": 6, "disagree": 0, "too_close_to_tell": 1}, "on_each_pair's_order": {"agree": 17, "disagree": 1, "too_close_to_tell": 3}}, "r²SCAN+rVV10 against rev-vdW-DF2": {"on_each_member's_sign": {"agree": 6, "disagree": 0, "too_close_to_tell": 1}, "on_each_pair's_order": {"agree": 19, "disagree": 1, "too_close_to_tell": 1}, "mean_difference": 0.0114, "mean_absolute_difference_as_percent_of_the_mean_size": 8.6, "mean_absolute_difference_in_changes_between_members_as_percent_of_their_mean_size": 17.7}, "optB88-vdW against rev-vdW-DF2": {"on_each_member's_sign": {"agree": 6, "disagree": 0, "too_close_to_tell": 1}, "on_each_pair's_order": {"agree": 18, "disagree": 0, "too_close_to_tell": 3}, "mean_difference": -0.0143, "mean_absolute_difference_as_percent_of_the_mean_size": 4.0, "mean_absolute_difference_in_changes_between_members_as_percent_of_their_mean_size": 9.6}, "RPBE against rev-vdW-DF2": {"on_each_member's_sign": {"agree": 6, "disagree": 0, "too_close_to_tell": 1}, "on_each_pair's_order": {"agree": 19, "disagree": 0, "too_close_to_tell": 2}, "mean_difference": -0.04, "mean_absolute_difference_as_percent_of_the_mean_size": 11.9, "mean_absolute_difference_in_changes_between_members_as_percent_of_their_mean_size": 26.8}}}]}